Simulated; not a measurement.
{"formula": "Hf2GeP", "space_group": "P6_3/mmc", "property": "relaxed structure and formation energy", "method": {"name": "r²SCAN", "program": "dft", "known_error": "On compounds other than oxides and halides in our tests, it missed measured formation enthalpies by 0.06 eV per atom and volumes by 1.6% on average. Its competing phases and elements may have used any of our builds. Put on one zero, their energies agreed within 0.13 meV per atom in nine of ten, but about one magnetic run in fifty ended in another state."}, "notes": ["A learned potential took the relaxation's first steps, and DFT finished it. No distortion of lower symmetry was looked for, except any that an order of spins or orbitals brings, so the crystal may be unstable against one.", "The values with spin–orbit coupling rest on a further run, with no atom moved. All the others leave it out.", "The hull is built from a list of measured and predicted phases of these elements, in the same method. Most of those were relaxed by a learned potential and then loosely by DFT, which in a few left the potential's cell as it was.", "In our tests the cohesive energies of 22 transition metals missed by 0.4 eV per atom on average, and a compound carries its elements' errors in proportion.", "The states at the Fermi level are averaged over about 0.1 eV.", "The formation energy is relative to hcp Hf, diamond Ge and black P (measured enthalpies usually start from red P or else from white P, which lies higher).", "Our list of phases has no other structure of this formula, so none was compared."], "values": {"formation_energy_eV_per_atom": -1.042, "energy_above_hull_meV_per_atom": 22, "cohesive_energy_eV_per_atom": 6.04, "band_gap_eV": 0.0, "states_at_fermi_level_per_eV_per_atom": 0.54, "unenhanced_sommerfeld_coefficient_mJ_per_K2_per_mol_of_atoms": 1.28, "density_g_per_cm3": 10.03, "volume_Å3_per_atom": 19.05, "magnetic_order": "none", "formation_energy_with_spin_orbit_eV_per_atom": -1.042, "band_gap_with_spin_orbit_eV": 0.0, "states_at_fermi_level_with_spin_orbit_per_eV_per_atom": 0.55, "dimensions_of_bonding": 3, "is_polar": false, "nearest_neighbours_Å": {"Hf–P": 2.61, "Hf–Ge": 2.74}, "neighbours": {"Hf": "3 P at 2.61 Å, 3 Ge at 2.74 Å and 10 Hf (1 at 3.38, 3 at 3.64 and 6 at 3.74 Å)", "Ge": "6 Hf at 2.74 Å [trigonal prism]", "P": "6 Hf at 2.61 Å [PHf₆ octahedron]"}, "shortest_distances_of_other_pairs_Å": {"Ge–Ge": 3.74}, "lowest_mixture_of_other_formulas": [{"formula": "HfP", "space_group": "P6_3/mmc", "share_of_atoms": 0.5, "formation_energy_eV_per_atom": -1.437, "structure_is_from": "the Materials Project"}, {"formula": "Hf5Ge4", "space_group": "Pnma", "share_of_atoms": 0.375, "formation_energy_eV_per_atom": -0.763, "structure_is_from": "the Materials Project"}, {"formula": "HfGe2", "space_group": "Cmcm", "share_of_atoms": 0.125, "formation_energy_eV_per_atom": -0.479, "structure_is_from": "the Materials Project"}], "energy_above_that_mixture_meV_per_atom": 22}, "structure": {"cell": {"a": 3.736, "c": 12.608}, "sites": [["Hf", "4f", "1/3", "2/3", 0.6161], ["Ge", "2c", "1/3", "2/3", 0.25], ["P", "2a", 0, 0, 0]], "relaxed_in": "r²SCAN", "before_relaxation": {"source": "a calculated one, made by putting other elements into a structure from the Materials Project or the Crystallography Open Database and relaxing it with the learned potential PET-OMat", "space_group": "P6_3/mmc", "cell": {"a": 3.691, "c": 12.919}, "sites": [["Hf", "4f", "1/3", "2/3", 0.6124], ["Ge", "2c", "1/3", "2/3", 0.25], ["P", "2a", 0, 0, 0]]}}, "notes_on_the_results": {"notes": ["Through its 3 P, Hf shares edges with 3 Hf, and corners with 9 Hf (Hf–P–Hf 92 to 180°). That count leaves out Ge.", "The relaxed crystal is itself among the listed phases, one built by analogy with a form of Hf₂SbP.", "No lower state came from starting with parallel spins."]}, "run_times": {"relaxation_and_ground_state": ["r²SCAN single point, 5 runs (8 atoms): from 7 s (300 k-points, light settings) to 15 s (676 k-points) on 4 vCPUs (AMD EPYC), summing to 56 s.", "r²SCAN relaxation (8 atoms, 300 k-points, 6 steps): 17 s on 4 vCPUs (AMD EPYC).", "r²SCAN relaxation (8 atoms, 676 k-points, 4 steps): 10 s on 16 vCPUs (AMD EPYC).", "r²SCAN single point with band energies (8 atoms, 484 k-points, bands at 144 k-points): 27 s on 4 vCPUs (AMD EPYC).", "r²SCAN single point with density of states (8 atoms, 192 k-points, 1,536-point k-mesh for the density of states): 21 s on 4 vCPUs (AMD EPYC).", "r²SCAN+SOC single point with density of states (8 atoms, 192 k-points, 1,536-point k-mesh for the density of states): 24 s on 16 vCPUs (AMD EPYC).", "Together these used 17 vCPU-minutes."]}}